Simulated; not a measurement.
{"formula": "Fe2ScOsO8", "space_group": "Cmmm", "property": "Mössbauer parameters", "of": {"nucleus": "57Fe"}, "method": {"name": "r²SCAN", "program": "dft", "known_error": ""}, "notes": ["The parameters are for atoms at rest. Velocities are for the γ ray of 14.41 keV. They are calculated without the U, on the structure and in the magnetic order that r²SCAN+U gave. The splitting has the sign of eQVzz, for the excited level's tabulated quadrupole moment Q of +160 mb (Stone, IAEA, INDC(NDS)-0833, 2021).", "The isomer shift is against α-iron, at room temperature, from the density at the nucleus by a straight line that is fitted to the measured shifts of 37 sites. It puts iron(III) oxides about 0.1 mm/s too high, and high-spin iron(II) salts as much too low. A negative field opposes the moment. The field isn't given as a value for a crystal with a gap, or with O, S, F, Cl or Br, since in high-spin iron(III) salts the functional gives only about 55% of the measured one, and in high-spin iron(II) salts the orbital and dipolar parts, which are left out, can cancel most of it.", "Spin–orbit coupling is left out, which can move the gradients at and beside Os. In our tests it moved some heavy elements' by next to nothing, and Bi's in Bi₂Se₃ by over half.", "The gradients are those of the magnetic state, whose order, uneven filling of the orbitals or slight distortion can give a site a gradient or an asymmetry that the structure's symmetry forbids.", "The remaining notes are on the crystal's structure and ground state.", "The magnetic orders were compared without spin–orbit coupling, which is strong on Os, and can change which is lowest.", "r²SCAN+U can choose the wrong magnetic order, or give one to a crystal that really has none."], "caution": "The crystal's structure or ground state is in some doubt; see the notes after the results.", "structure": {"cell": {"a": 6.52, "b": 6.558, "c": 6.152}, "sites": [["Fe", "4k", 0, 0, 0.2391], ["Sc", "2b", 0.5, 0, 0], ["Os", "2c", 0.5, 0, 0.5], ["O", "4g", 0.1908, 0, 0], ["O", "4h", 0.2154, 0, 0.5], ["O", "8n", 0, 0.3029, 0.2745]], "relaxed_in": "r²SCAN+U (U = 2.5 eV on Fe)", "starting_structure": "a calculated one, made by putting other elements into a structure from the Materials Project or the Crystallography Open Database and relaxing it with the learned potential PET-OMat"}, "values": {"sites": {"Fe": {"isomer_shift_mm_per_s": 0.45, "quadrupole_splitting_mm_per_s": 0.31, "Vzz_1e21_V_per_m2": 1.85, "asymmetry": 0.06, "Vzz_axis": "along a", "contact_hyperfine_field_T": null, "spin_moment_in_atomic_sphere_μB": 3.71}}}, "ground_state": {"method": "r²SCAN+U", "program": "dft", "energy_above_hull_meV_per_atom": 63, "magnetic_order": "antiferromagnetic"}, "notes_on_the_results": {"notes": ["At Fe the calculation gives a contact hyperfine field of −28.4 T.", "By Löwdin's projections, Fe's d orbitals hold 5.84 electrons, and dxy + dx²−y² − (dxz + dyz)/2 − dz² is +0.03, with z along the axis of Vzz. These counts move charge from anions to cations, so they compare only between sites with like neighbours, and to about 0.03 electron. A positive imbalance makes Vzz more positive, but uneven p orbitals, which aren't counted, often outweigh it.", "The remaining notes are on the crystal's structure and ground state.", "The electrons with a U may settle in several states, and this is the lowest that a search found in this cell.", "The crystal has moments on Os, which has no U, and in our tests on such compounds the gap in r²SCAN+U was typically a third of HSE06's."]}, "run_times": {"this_property": ["r²SCAN single point (24 atoms, 32 k-points, spin-polarised): 76 s on 4 vCPUs (Intel Xeon).", "r²SCAN single point, 2 runs (24 atoms, 147 k-points, spin-polarised): 35 to 46 s each on 16 vCPUs (Intel Xeon).", "r²SCAN single point with electric field gradients (24 atoms, 147 k-points, spin-polarised): 46 s on 16 vCPUs (Intel Xeon).", "Together these used 39 vCPU-minutes."]}}